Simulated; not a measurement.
{"formula": "MgVSiO5", "space_group": "P1", "property": "Bader charges", "method": {"name": "r²SCAN+U (U = 1 eV on V), with Bader's analysis of the density", "program": "our DFT code", "known_error": "In our tests on over 100 crystals, our DFT code's and VASP's mean charges of an element differed by 0.01 e in the median, and by about 0.3 e at most, in perchlorates, where our DFT code's match a calculation with all the electrons."}, "notes": ["Sites are numbered by element in the order of the structure's list, and are given only where an element's atoms differ by 0.05 e or more.", "A Bader charge is not an oxidation state: in a salt it's usually smaller, and in an alloy it also counts how the atoms share the space.", "Our own script averages the atoms' charges, and gives any maximum of the density on a bond between two like atoms of a non-metal or metalloid to those atoms.", "The remaining notes are on the crystal's structure and ground state.", "r²SCAN+U can choose the wrong magnetic order, or give one to a crystal that really has none.", "A U can give moments to a compound with one d electron that really has none, as it does the metal SrVO₃, and VO₂, whose ions really pair."], "caution": "The crystal's structure or ground state is in some doubt; see the notes after the results.", "values": {"mean_charges_e": {"Mg": 1.78, "V": 2.24, "Si": 3.31, "O": -1.47}, "charges_of_unlike_sites_e": {"O1": -1.57, "O2": -1.53, "O3": -1.53, "O4": -1.55, "O5": -1.12, "O6": -1.58, "O7": -1.54, "O8": -1.12, "O9": -1.53, "O10": -1.59}, "mean_basin_volumes_Å3": {"Mg": 5.2, "V": 6.9, "Si": 2.8, "O": 13.5}}, "structure": {"cell": {"a": 5.083, "b": 5.325, "c": 6.952, "alpha": 104.85, "beta": 101.59, "gamma": 107.94}, "sites": [["Mg", "1a", 0, 0, 0], ["Mg", "1a", 0.2895, 0.6078, 0.4971], ["V", "1a", 0.6307, 0.287, 0.2165], ["V", "1a", 0.6653, 0.2714, 0.7106], ["Si", "1a", 0.3446, 0.6012, 0.934], ["Si", "1a", 0.9569, 0.9516, 0.4463], ["O", "1a", 0.0712, 0.4888, 0.7217], ["O", "1a", 0.2538, 0.0436, 0.6333], ["O", "1a", 0.3334, 0.3871, 0.0665], ["O", "1a", 0.3471, 0.8992, 0.0738], ["O", "1a", 0.5449, 0.3568, 0.443], ["O", "1a", 0.63, 0.6429, 0.8505], ["O", "1a", 0.6799, 0.9262, 0.5355], ["O", "1a", 0.7517, 0.2213, 0.9415], ["O", "1a", 0.9424, 0.6478, 0.3051], ["O", "1a", 0.9531, 0.1491, 0.2986]], "relaxed_in": "r²SCAN+U (U = 1 eV on V)", "starting_structure": "a calculated one from the Materials Project"}, "ground_state": {"method": "r²SCAN+U", "program": "our DFT code", "energy_above_hull_meV_per_atom": 46, "magnetic_order": "antiferromagnetic", "kind_of_order_is_decided_in_this_method": false}, "notes_on_the_results": {"notes": ["The remaining notes are on the crystal's structure and ground state.", "Learned potentials relaxed some other structures of this formula and put them higher, and DFT didn't calculate them, so one may still be lower.", "The magnetic order is undecided, since the lowest states are too close to rank with confidence.", "The gap depends on the order: in r²SCAN+U and on the same k-points, another state, with a net moment of 1.0 μB per formula unit, has a gap that is 0.08 eV narrower."]}, "run_times": {"this_property": ["Our DFT code, r²SCAN+U single point with Bader charges (32 atoms, 120 k-points, spin-polarised): 2.9 min on 16 vCPUs (AMD EPYC)."]}}